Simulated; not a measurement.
{"formula": "SrBiMn2O6", "space_group": "Cm", "property": "band gap", "method": {"name": "HSE06, without phonons or spin–orbit coupling", "program": "dft", "known_error": "In our tests HSE06 and r²SCAN disagreed on which magnets are half-metals, as on Co₂MnSi and Co₂FeSi, and we have no test of one spin's gap against measurement."}, "notes": ["HSE06 exaggerates a metal's splitting of the spins, and can make a half-metal of one that really has no such gap, or no moments.", "The calculation keeps the crystal's symmetry, so it could miss a gap that needs orbitals or charges to order, or atoms to pair.", "The remaining notes are on the crystal's structure and ground state.", "r²SCAN+U can choose the wrong magnetic order, or give one to a crystal that really has none."], "caution": "The crystal's structure or ground state is in some doubt; see the notes after the results.", "structure": {"cell": {"a": 7.755, "b": 7.715, "c": 5.49, "beta": 134.46}, "sites": [["Sr", "2a", 0, 0, 0], ["Bi", "2a", 0.4357, 0, 0.9472], ["Mn", "4b", 0.0085, 0.2541, 0.5044], ["O", "2a", 0.0188, 0, 0.5384], ["O", "2a", 0.542, 0, 0.4998], ["O", "4b", 0.273, 0.2166, 0.5249], ["O", "4b", 0.2745, 0.2392, 0.0101]], "relaxed_in": "r²SCAN+U (U = 1.7 eV on Mn)", "starting_structure": "a calculated one from the Materials Project"}, "values": {"band_gap_eV": 0.0, "gap_of_one_spin_eV": 4.29, "sizes_of_the_largest_moments_within_atomic_spheres_μB": {"Mn": 3.13}}, "ground_state": {"method": "r²SCAN+U", "program": "dft", "energy_above_hull_meV_per_atom": 10, "band_gap_eV": 0.0, "band_gap_with_spin_orbit_eV": 0.0, "magnetic_order": "ferromagnetic"}, "notes_on_the_results": {"notes": ["It is a half-metal in HSE06: the minority spin has a gap of 4.29 eV, with the Fermi level about 1.8 eV above the gap's lower edge.", "In r²SCAN+U it is a half-metal too.", "The remaining notes are on the crystal's structure and ground state.", "The crystal's relaxation began in space group P1 with 20 atoms in the primitive cell, and ended within 0.03 Å of the higher symmetry of space group Cm.", "The crystal comes out as a metal with its U, which suits insulators: a U favours moments, and an order of charges or orbitals that would open a gap can be missed."]}, "run_times": {"this_property": ["HSE06 single point with band energies, 2 runs (10 atoms, 5×5×5 k-mesh, bands at 12 k-points, spin-polarised): 60 to 65 s each on 16 vCPUs (AMD EPYC).", "PBEsol+U single point, 6 runs (10 atoms, 3×3×3 k-mesh, spin-polarised): 7 to 11 s each on 4 vCPUs (AMD EPYC), summing to 61 s.", "PBEsol+U search for the lowest filling of the orbitals (10 atoms, 3×3×3 k-mesh, spin-polarised, light settings): 15 s on 4 vCPUs (AMD EPYC).", "Together these used 38 vCPU-minutes."]}}